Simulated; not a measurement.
{"formula": "Na2PdCl6", "space_group": "P2_1/c", "property": "refractive index and optical absorption", "method": {"name": "r²SCAN by independent particles, moved to HSE06's gap, without excitons, local fields, phonons or spin–orbit coupling", "program": "dft", "known_error": "In our tests on 54 crystals with direct gaps over 1.2 eV, it missed the refractive index measured below the gap by 3% on average, while Abbe numbers were about a quarter too high, and absorption near the edge was often only half the measured."}, "notes": ["If this gap lies between the filled and the empty d levels of Pd, excitations within that shell can absorb light far below it.", "The onsets share the error of HSE06's gap. We have no test on such crystals, and in our tests on nine compounds of Pd, Pt or Ir without moments, none an oxide, fluoride or chloride, HSE06 missed the measured gap by 0.3 eV on average, either way.", "The remaining notes are on the crystal's structure and ground state.", "In our tests on compounds of Rh, Ir, Pd, Pt or Au with oxygen or a halogen, the gap in r²SCAN was typically 30 to 50% narrower than HSE06's, which may itself be too wide."], "values": {"refractive_index_at_long_wavelengths": 2.11, "electronic_permittivity": 4.45, "refractive_index_at_589_nm": 2.33, "refractive_index_at_589_nm_by_polarisation": {"at 12° from a": 2.31, "along b": 2.33, "at 22° from c": 2.35}, "birefringence_at_long_wavelengths": 0.021, "birefringence_at_589_nm": 0.035, "abbe_number": 4.8, "onset_of_direct_absorption_at_1_per_μm_eV": 2.84, "onset_above_band_gap_eV": 0.12, "onset_of_direct_absorption_at_10_per_μm_eV": 2.96, "direct_absorption_at_589_nm_per_μm": 0, "efficiency_of_an_ideal_solar_cell_0.5_μm_thick_by_direct_absorption_percent": 6.4}, "structure": {"cell": {"a": 6.515, "b": 6.824, "c": 11.304, "beta": 124.05}, "sites": [["Na", "4e", 0.2872, 0.0885, 0.7593], ["Pd", "2a", 0, 0, 0], ["Cl", "4e", 0.13, 0.0202, 0.2383], ["Cl", "4e", 0.2277, 0.7119, 0.0497], ["Cl", "4e", 0.343, 0.1854, 0.0533]], "relaxed_in": "r²SCAN", "starting_structure": "a calculated one from the Alexandria database"}, "ground_state": {"method": "r²SCAN", "program": "dft", "energy_above_hull_meV_per_atom": 0, "magnetic_order": "none"}, "notes_on_the_results": {"notes": ["Every transition is moved up by 0.95 eV, which makes the least direct gap 2.78 eV, as in HSE06. The band gap in HSE06 is 2.73 eV, and without phonons nothing is absorbed between the two.", "The transition across r²SCAN's least direct gap, at Γ, is forbidden or nearly so: its Kane energy 2|p|²/m is under 0.01 eV. The first transition at that point whose mean Kane energy is 1 eV or more lies 0.61 eV higher.", "The polarisations' onsets lie close together: their spread, from where one reaches 1 per μm to where all do, is 0.04 eV.", "Up to 10 eV, the mean ε₂, smoothed by 0.1 eV, has peaks of 8.2 at 3.3 eV and 7.6 at 5.3 eV.", "Sunlight (AM1.5G) offers 3.7 mA/cm² above the band gap of 2.73 eV, of which a film 500 nm thick on a mirror, with no reflection at its front, absorbs 2.9 by direct transitions. With only the radiative loss of a perfect absorber with that gap, a film's efficiency would be 6.4%."]}, "run_times": {"this_property": ["HSE06 single point with band energies (18 atoms, 24 k-points, bands at 6 k-points): 41 s on 16 vCPUs (Intel Xeon).", "r²SCAN single point with independent-particle optics (18 atoms, 48 k-points, 24-point k-mesh for the optics, 166 bands, k·p interpolation between the k-points): 50 s on 4 vCPUs (Intel Xeon).", "r²SCAN single point with independent-particle optics (18 atoms, 48 k-points, 1 k-point for the optics, 41 empty bands): 22 s on 4 vCPUs (Intel Xeon).", "Together these used 16 vCPU-minutes."]}}